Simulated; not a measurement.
{"formula": "NiSnF4", "space_group": "C2", "property": "Bader charges", "method": {"name": "r²SCAN+U+rVV10 (U = 2.4 eV on Ni), with Bader's analysis of the density", "program": "our DFT code", "known_error": "In our tests on over 100 crystals, our DFT code's and VASP's mean charges of an element differed by 0.01 e in the median, and by about 0.3 e at most, in perchlorates, where our DFT code's match a calculation with all the electrons."}, "notes": ["A Bader charge is not an oxidation state: in a salt it's usually smaller, and in an alloy it also counts how the atoms share the space.", "Our own script averages the atoms' charges, and gives any maximum of the density on a bond between two like atoms of a non-metal or metalloid to those atoms.", "The values leave out spin–orbit coupling.", "The remaining notes are on the crystal's structure and ground state.", "In our tests on five chlorides and bromides, the gap in r²SCAN with a U was up to 1.5 eV too narrow. We have tested no fluoride, whose gap may be several eV too narrow.", "r²SCAN+U+rVV10 can choose the wrong magnetic order, or give one to a crystal that really has none."], "caution": "The crystal's structure or ground state is in some doubt; see the notes after the results.", "values": {"mean_charges_e": {"Ni": 1.51, "Sn": 1.6, "F": -0.78}, "mean_basin_volumes_Å3": {"Ni": 8.8, "Sn": 21.0, "F": 13.2}}, "structure": {"cell": {"a": 13.128, "b": 5.446, "c": 4.887, "beta": 109.1}, "sites": [["Ni", "2a", 0, 0, 0], ["Ni", "2b", 0, 0.4713, 0.5], ["Sn", "4c", 0.2127, 0.6195, 0.237], ["F", "4c", 0.057, 0.7301, 0.2949], ["F", "4c", 0.0661, 0.2432, 0.2983], ["F", "4c", 0.1403, 0.455, 0.8318], ["F", "4c", 0.1515, 0.9372, 0.9743]], "relaxed_in": "r²SCAN+U+rVV10 (U = 2.4 eV on Ni)", "starting_structure": "a calculated one from the Alexandria database"}, "ground_state": {"method": "r²SCAN+U+rVV10", "program": "our DFT code", "energy_above_hull_meV_per_atom": 47, "magnetic_order": "ferrimagnetic"}, "notes_on_the_results": {"notes": ["The remaining notes are on the crystal's structure and ground state.", "Another structure of this formula, one from Alexandria in space group P-1, lies 31 meV per atom below the crystal.", "Its opposed Ni moments are equal, as in an antiferromagnet, and it counts as ferrimagnetic only because no symmetry relates their sites."]}, "run_times": {"this_property": ["Our DFT code, r²SCAN+U+rVV10 single point with Bader charges (12 atoms, 240 k-points, spin-polarised): 1.8 min on 16 vCPUs (AMD EPYC)."]}}